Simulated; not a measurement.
{"formula": "GaGeSbSe", "space_group": "P3m1", "property": "relaxed structure and formation energy", "method": {"name": "r²SCAN+rVV10", "program": "dft", "known_error": "On layered crystals in our tests, it missed measured formation enthalpies by 0.08 eV per atom and volumes by 1.9% on average. Its competing phases and elements may have used any of our builds. Put on one zero, their energies agreed within 0.13 meV per atom in nine of ten, but about one magnetic run in fifty ended in another state."}, "notes": ["A learned potential took the relaxation's first steps, and DFT finished it. No distortion of lower symmetry was looked for, except any that an order of spins or orbitals brings, so the crystal may be unstable against one.", "The values with spin–orbit coupling rest on a further run, with no atom moved. All the others leave it out.", "The hull is built from a list of measured and predicted phases of these elements, in the same method. Most of those were relaxed by a learned potential and then loosely by DFT, which in a few left the potential's cell as it was.", "Our list of phases has no other structure of this formula, so none was compared."], "caution": "Some of these results are doubtful; see the notes after them.", "structure": {"cell": {"a": 3.956, "c": 8.052}, "sites": [["Ga", "1a", 0, 0, 0], ["Ge", "1a", 0, 0, 0.3001], ["Sb", "1b", "1/3", "2/3", 0.4577], ["Se", "1c", "2/3", "1/3", 0.8701]], "relaxed_in": "r²SCAN+rVV10", "before_relaxation": {"source": "a calculated one from the Alexandria database", "space_group": "P3m1", "cell": {"a": 4.013, "c": 8.522}, "sites": [["Ga", "1a", 0, 0, 0], ["Ge", "1a", 0, 0, 0.2887], ["Sb", "1b", "1/3", "2/3", 0.44], ["Se", "1c", "2/3", "1/3", 0.8749]]}}, "values": {"formation_energy_eV_per_atom": -0.266, "energy_above_hull_meV_per_atom": 73, "cohesive_energy_eV_per_atom": 3.41, "band_gap_eV": 0.49, "gap_is_direct": false, "least_direct_gap_eV": 0.55, "density_g_per_cm3": 5.22, "volume_Å3_per_atom": 27.29, "magnetic_order": "none", "formation_energy_with_spin_orbit_eV_per_atom": -0.264, "band_gap_with_spin_orbit_eV": 0.42, "least_direct_gap_with_spin_orbit_eV": 0.49, "dimensions_of_bonding": 2, "is_polar": true, "nearest_neighbours_Å": {"Ga–Ge": 2.42, "Ga–Se": 2.51, "Ge–Sb": 2.61}, "neighbours": {"Ga": "1 Ge at 2.42 Å and 3 Se at 2.51 Å [GaGeSe₃ tetrahedron, angles 104 to 115°]", "Ge": "1 Ga at 2.42 Å and 3 Sb at 2.61 Å", "Sb": "3 Ge at 2.61 Å [trigonal pyramid]", "Se": "3 Ga at 2.51 Å [SeGa₃ trigonal pyramid]"}, "shortest_distances_of_other_pairs_Å": {"Ga–Ga": 3.96, "Ge–Ge": 3.96, "Sb–Sb": 3.96}, "lowest_mixture_of_other_formulas": [{"formula": "GaSe", "space_group": "R3m", "share_of_atoms": 0.5, "formation_energy_eV_per_atom": -0.676, "structure_is_from": "the Materials Project"}, {"formula": "Ge", "share_of_atoms": 0.25}, {"formula": "Sb", "share_of_atoms": 0.25}], "energy_above_that_mixture_meV_per_atom": 73}, "notes_on_the_results": {"notes": ["With a gap as narrow as this crystal's, r²SCAN+rVV10 can put the wrong valley lowest, as it does in Ge.", "Through its 3 Se, Ga shares corners with 6 Ga (Ga–Se–Ga 104°). That count leaves out Ge and Sb.", "The strongest bonds, judged by their lengths, form layers, and the shortest contact between those is Sb–Se at 4.03 Å.", "The formation energy is relative to α-Ga, diamond Ge, rhombohedral Sb and trigonal Se.", "No moments survive from a start with parallel spins.", "The band gap is indirect, from a point near k = (0.03, 0.04, 0.5) to A. At their nearest, the two edges' k-points lie 0.10 Å⁻¹ apart. The least direct gap lies at a point near k = (0.02, 0, 0.5). Here k is in the reciprocal axes of the conventional cell.", "In r²SCAN+rVV10, a gap as narrow as this crystal's is often half the real one, or less."]}, "run_times": {"relaxation_and_ground_state": ["The learned potential PET-MAD, first guess at the structure, which DFT may not use (4 atoms): 11 s on 4 vCPUs (AMD EPYC).", "r²SCAN+rVV10 single point, 2 runs (4 atoms): 6 s (144 k-points) and 8 s (108 k-points, spin-polarised) on 4 vCPUs (AMD EPYC).", "r²SCAN+rVV10 relaxation, 2 runs (4 atoms): 16 s (243 k-points, 9 steps) and 22 s (450 k-points, 4 steps) on 4 vCPUs (AMD EPYC).", "r²SCAN+rVV10 single point with band energies, 4 runs (4 atoms, 243 k-points): from 7 s (bands at 22 k-points) to 13 s (bands at 139 k-points) on 4 vCPUs (AMD EPYC), summing to 37 s.", "r²SCAN+rVV10+SOC single point with band energies (4 atoms, 144 k-points, bands at 10 k-points): 11 s on 4 vCPUs (AMD EPYC).", "Together these used 7.4 vCPU-minutes."]}}